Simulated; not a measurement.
{"formula": "Sr2Al6O11", "space_group": "Pnnm", "property": "barrier to an ion's migration", "of": {"ion": "Sr", "charge": 2, "mechanism": "vacancy", "path": "the easiest"}, "method": {"name": "HSE06 in a supercell, on paths from nudged elastic bands in the learned potential PET-MAD", "program": "The DFT code, with UPET 0.3.1 and ASE 3.30 for the paths", "known_error": "In our tests on 21 barriers of charged defects in insulators, nearly all of them vacancies, HSE06 missed the measured one by 0.16 eV on average and was too low in 17, where r²SCAN missed by 0.13 eV."}, "notes": ["The barrier is the least energy, above the lowest form of one isolated vacancy, at which the hops that were found join into an endless path. The energy to make the vacancy, its binding to other defects, and zero-point motion are left out.", "The supercell has 152 atoms and repeats every 9.7 Å, with the crystal's lattice held. The vacancy is made by removing Sr²⁺, against a uniform background charge, so no polaron goes with it. The lattice is r²SCAN's, and HSE06's own could give another barrier. The potential has no notion of charge, so its own energies may be those of another charge.", "The potential's own figures come from structures that the learned potential PET-MAD relaxed and DFT didn't. The potential was trained on r²SCAN, and has no notion of charge.", "HSE06 samples the supercell's whole zone with one special k-point.", "Within one search, any second potential only recalculates the energies, with no atom moved, and its figures aren't given here.", "An element's sites are numbered in the order in which the structure lists them.", "The search follows a limited number of forms and hops, and can miss a lower path.", "Fixed settings of the search for hops, unless a run says otherwise: BFGS relaxes the defect's forms to 0.015 eV/Å or for 150 steps, whichever comes first. Each hop is first relaxed halfway along, in up to 5 of the roomiest ways past the atoms in between. Only hops that may bear on a barrier, and a few more, get a band, by one of those ways. Another way gets one only if its middle lies below that band's top, so a lower way can be missed. A band starts with 5 to 9 images between its ends, and has springs of 1 eV/Å² and the improved tangent. FIRE moves it to 0.3 eV/Å or for 25 steps, and then, with its top image climbing and looser limits for the others, to 0.04 eV/Å or for 80 steps. A band that passes a resting place is split there. A top image that hasn't settled is then moved on its own, by BFGS. A hop is given up if its ends relax to other places, if over 0.12 eV/Å is left on its top image, or if an atom jumps over 2.2 Å between images. In a larger cell BFGS relaxes each form and saddle to 0.01 eV/Å or for 110 steps, with a saddle kept from moving along its unstable mode, or along its band if none is found. It counts as lost there if its fastest atom's distance to one of its 4 nearest neighbours changes by over 0.3 Å. Any band still running 120 minutes into the search is stopped, and so is any relaxation at 180 minutes.", "Fixed settings of the denser bands in PET-MAD: up to 12 hops that still have no saddle, and may decide the easiest path or the barrier that was asked for, get such bands from two starts, and keep the lower. Those have 7 to 35 images between their ends, whatever number the run has set, and springs of 5 eV/Å². FIRE moves them whole for up to 250 steps, and only then do their top images climb, by BFGS. They are given up 220 minutes into the search, and in this potential the search's other two limits on time are 180 minutes longer than usual.", "Fixed settings of DFT's correction of a hop: it takes up to 10 quasi-Newton steps, which start from the potential's force constants and move no atom over 0.2 Å. They end once the next is predicted to change the energy by under 0.02 eV, or 0.06 after the last that is allowed, and that change is added. A saddle whose first forces reach 0.15 eV/Å (rms) is also tested by a step off it, if any step is left. HSE06 takes its own such steps after the semilocal functional's, from that one's geometry and force constants wherever it has settled the cell.", "The remaining notes are on the crystal's structure and ground state.", "The gap in r²SCAN is typically 20 to 30% too narrow, by our tests."], "caution": "Some of these results are doubtful; see the notes after them.", "structure": {"cell": {"a": 4.883, "b": 21.936, "c": 8.404}, "sites": [["Sr", "4g", 0.0392, 0.1545, 0], ["Sr", "4g", 0.3818, 0.6386, 0], ["Al", "2a", 0, 0, 0], ["Al", "2c", 0, 0.5, 0], ["Al", "4e", 0, 0, 0.3331], ["Al", "8h", 0.0085, 0.4256, 0.321], ["Al", "8h", 0.1191, 0.286, 0.2054], ["O", "4g", 0.062, 0.2966, 0], ["O", "4g", 0.3294, 0.4551, 0], ["O", "4g", 0.3267, 0.0558, 0], ["O", "8h", 0.0033, 0.6537, 0.3187], ["O", "8h", 0.0246, 0.7843, 0.2629], ["O", "8h", 0.1504, 0.9513, 0.163], ["O", "8h", 0.1773, 0.5482, 0.1583]], "relaxed_in": "r²SCAN", "starting_structure": "a measured one from the Crystallography Open Database"}, "values": {"barrier_eV": 1.96, "path_crosses_the_crystal": "along c", "hops_calculated_in_DFT": [{"between": "Sr1 and Sr2", "length_Å": 4.23, "saddle_above_the_lowest_form_eV": 1.96}], "neighbours_of_the_moving_ion": {"at_the_limiting_saddle": "5 O at 2.26 to 2.59 Å and 4 Al at 2.76 to 3.20 Å", "nearest_other_atom_there": "O at 2.81 Å", "nearest_O_there_had_they_not_moved": "1.91 to 2.79 Å", "nearest_O_when_it_is_on_its_lattice_site": "6 at 2.49 to 2.70 Å"}, "by_the_learned_potential_alone": {"barrier_without_size_correction_eV": null, "energies_along_the_limiting_hop_without_size_correction_eV": [0.0, 0.18, 0.7, 1.28, 1.87, 2.21, 1.71, 0.73, 0.39], "limiting_hop_bows_by_Å": 0.4}}, "ground_state": {"method": "r²SCAN", "program": "dft", "energy_above_hull_meV_per_atom": 0, "magnetic_order": "none"}, "notes_on_the_results": {"notes": ["As the potential relaxes it in this supercell, without DFT, the vacancy is lowest at Sr1. It is 0.39 eV higher at Sr2.", "The barrier isn't corrected for the strain between the defect and its periodic copies, which is often worth 0.1 eV. The potential's correction, from a cell of 304 atoms (9.8 Å), wasn't applied, since its energies shift there against each other by up to 0.36 eV, which is more than strain would explain, so the cell's size may matter more than usual. With the larger cell's energies, the potential's own barrier would go from 2.21 to 2.00 eV. No elastic band was run there, and its forms and saddles were only relaxed again, so one of them may have turned into another. By a sum over point charges, the charge's interaction with its copies makes the barrier too high by about 1.6 eV divided by the static permittivity, which wasn't calculated.", "For comparison, r²SCAN by the DFT code puts the limiting saddle 2.12 eV above the same form of the vacancy, in the same supercell, where HSE06 has 1.96.", "On the vacancy and the saddle as r²SCAN had relaxed them, HSE06 found forces of 0.04 and 0.04 eV/Å (rms), for which the change from relaxing, under 0.02 eV, was only estimated.", "Of 7 candidate hops, the potential has a finished band for 6. The search dropped 1 of the 7 beforehand, for lying over about 5 eV halfway or for sliding to another resting place. With no correction for the cell's size, it has the limiting hop's top at 2.21 eV. The lowest hops that this calculation left to the potential are one from Sr1 to Sr2, of 4.98 Å along ⟨210⟩, with its top at 2.57 eV; one from Sr1 to Sr1, of 4.88 Å along a, at 2.87 eV; one from Sr1 to Sr2, of 5.35 Å in the ab plane, at 3.02 eV.", "The potential's own barrier has no value, since the vacancy's forms shift against each other by 0.15 eV between supercells of 152 and 304 atoms. Taken as they stand, its energies give 2.21 eV in this supercell."]}, "run_times": {"this_property": ["HSE06 single point, 3 runs: from 25 s (76 atoms, 4 k-points) to 1.9 min (151 atoms, 1 k-point, charged cell) on 16 vCPUs (AMD EPYC), summing to 3.8 min.", "r²SCAN single point (76 atoms, 4 k-points): 22 s on 4 vCPUs (AMD EPYC).", "r²SCAN single point, 4 runs (151 atoms, 1 k-point, charged cell): 17 to 20 s each on 16 vCPUs (AMD EPYC), summing to 74 s.", "The learned potential PET-MAD, relaxations and nudged elastic bands for a vacancy's hops, then single points of the smaller cell in PET-OMat (151 atoms, at least 6 paths, minima and saddles relaxed again with 303 atoms): 48 min on 16 vCPUs (AMD EPYC).", "The learned potential PET-MAD, finite-difference Hessian to precondition DFT's steps, 2 runs (151 atoms): 3.5 to 3.6 min each on 4 vCPUs (AMD EPYC).", "Together these used 15 vCPU-hours."]}}